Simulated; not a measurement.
{"formula": "Sr2CuRh3O8", "space_group": "Cm", "property": "Bader charges", "method": {"name": "r²SCAN+U (U = 3 eV on Cu), with Bader's analysis of the density", "program": "our DFT code", "known_error": "In our tests on over 100 crystals, our DFT code's and VASP's mean charges of an element differed by 0.01 e in the median, and by about 0.3 e at most, in perchlorates, where our DFT code's match a calculation with all the electrons."}, "notes": ["Sites are numbered by element in the order of the structure's list, and are given only where an element's atoms differ by 0.05 e or more.", "A Bader charge is not an oxidation state: in a salt it's usually smaller, and in an alloy it also counts how the atoms share the space.", "Our own script averages the atoms' charges, and gives any maximum of the density on a bond between two like atoms of a non-metal or metalloid to those atoms.", "The remaining notes are on the crystal's structure and ground state.", "r²SCAN+U can choose the wrong magnetic order, or give one to a crystal that really has none.", "Where Cu is beyond divalent, the gap and the moments can be false: r²SCAN with a U gave both to LaCuO₃, whose films are paramagnetic metals (Wang et al., arXiv:2504.07369, 2025).", "With a U, an order of the d orbitals can distort a crystal far more than it really does."], "caution": "The crystal's structure or ground state is in some doubt; see the notes after the results.", "structure": {"cell": {"a": 10.514, "b": 6.36, "c": 7.056, "beta": 126.29}, "sites": [["Sr", "2a", 0, 0, 0], ["Sr", "2a", 0.3567, 0, 0.0883], ["Cu", "2a", 0.5451, 0, 0.6684], ["Rh", "2a", 0.0055, 0, 0.495], ["Rh", "4b", 0.2559, 0.2522, 0.5013], ["O", "2a", 0.2468, 0, 0.6779], ["O", "2a", 0.2802, 0, 0.3446], ["O", "2a", 0.7303, 0, 0.6644], ["O", "2a", 0.7654, 0, 0.3237], ["O", "4b", 0.0018, 0.2166, 0.7023], ["O", "4b", 0.022, 0.2158, 0.3065]], "relaxed_in": "r²SCAN+U (U = 3 eV on Cu)", "starting_structure": "a calculated one from the Alexandria database"}, "values": {"mean_charges_e": {"Sr": 1.61, "Cu": 1.07, "Rh": 1.42, "O": -1.07}, "charges_of_unlike_sites_e": {"Rh1": 1.51, "Rh2": 1.38, "O1": -1.04, "O2": -1.13, "O3": -1.07, "O4": -0.95, "O5": -1.1, "O6": -1.09}, "mean_basin_volumes_Å3": {"Sr": 18.1, "Cu": 13.2, "Rh": 12.1, "O": 13.1}}, "ground_state": {"method": "r²SCAN+U", "program": "our DFT code", "energy_above_hull_meV_per_atom": 83, "magnetic_order": "antiferromagnetic"}, "notes_on_the_results": {"notes": ["The remaining notes are on the crystal's structure and ground state.", "The crystal's relaxation began in space group R3m with 14 atoms in the primitive cell, and didn't keep that symmetry.", "The crystal has moments on Rh, which has no U, and in our tests on such compounds so narrow a gap in r²SCAN+U was typically a seventh of HSE06's.", "The ground state leaves out spin–orbit coupling, which is strong on Rh, and can change or remove the moments, and with them the order and any gap."]}, "run_times": {"this_property": ["Our DFT code, r²SCAN+U single point with Bader charges (28 atoms, 108 k-points, spin-polarised): 2.4 min on 16 vCPUs (Intel Xeon)."]}}